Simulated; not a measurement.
{"formula": "Sr3Mg6In5", "space_group": "Immm", "property": "plasma frequency and Fermi velocity", "method": {"name": "r²SCAN", "program": "The DFT code and BoltzTraP2 26.3.1", "known_error": "In our tests on 28 metals, its plasma frequencies missed the measured ones by 13% in the median and were mostly too high, most of all in the magnets Fe and FeSn, at 1.7 and 2.6 times the measured."}, "notes": ["BoltzTraP2 interpolated the bands from 755 irreducible k-points. The sums over the Fermi surface are at 300 K, without spin–orbit coupling. The plasma frequency is Drude's, unscreened. All electrons are taken to have one mean free path λ, which isn't calculated. Correlations that make electrons heavier are left out."], "structure": {"cell": {"a": 4.962, "b": 10.586, "c": 14.588}, "sites": [["Sr", "2a", 0, 0, 0], ["Sr", "4i", 0, 0, 0.2878], ["Mg", "4h", 0, 0.18, 0.5], ["Mg", "8l", 0, 0.2834, 0.1445], ["In", "2d", 0.5, 0, 0.5], ["In", "8l", 0, 0.362, 0.3463]], "relaxed_in": "r²SCAN", "starting_structure": "a calculated one from the Alexandria database"}, "values": {"plasma_frequency_eV": 3.41, "rms_fermi_velocity_1e5_m_per_s": 4.85, "resistivity_times_mean_free_path_1e-16_ohm_m2": 23.4, "lowest_plasma_frequency_eV": 2.37, "highest_plasma_frequency_eV": 3.85, "resistivity_times_mean_free_path_along_best_axis_1e-16_ohm_m2": 18.7, "resistivity_times_mean_free_path_along_worst_axis_1e-16_ohm_m2": 43.6}, "ground_state": {"method": "r²SCAN", "program": "dft", "energy_above_hull_meV_per_atom": 4, "magnetic_order": "none"}, "notes_on_the_results": {"notes": ["The plasma frequency is 3.85 eV along b, 3.78 along a and 2.37 along c, with a root mean square of 3.41. On their own k-mesh, these sums have 0.52 states per eV and atom at the Fermi level.", "The resistivity times λ is 18.7 × 10⁻¹⁶ Ω m² along a, 19.3 along b and 43.6 along c, with a harmonic mean of 23.4."]}, "run_times": {"this_property": ["r²SCAN single point with band energies, 7 runs (14 atoms, 135 k-points): from 13 s (bands at 54 k-points) to 44 s (bands at 320 k-points) on 16 vCPUs (AMD EPYC), summing to 3.3 min.", "BoltzTraP2, band interpolation and Boltzmann transport, 4 runs (14 atoms, 8 bands): from 4 s (54 irreducible k-points) to 8 s (755 irreducible k-points) on 4 vCPUs (AMD EPYC), summing to 24 s.", "Together these used 55 vCPU-minutes."]}}